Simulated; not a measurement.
{"formula": "Cs2GaNpBr6", "space_group": "C2/m", "property": "electric field gradients and quadrupole couplings", "method": {"name": "r²SCAN+U (U = 1 eV on Np)", "program": "dft", "known_error": "In our tests on 74 crystals, none a known magnet or with a U, 83 quadrupole couplings lay typically 10% from the measured ones, but small ones can be far off, and in four salts with nearly degenerate d orbitals Fe's Mössbauer splittings were mostly 1.6 to 3 times too large."}, "notes": ["The gradients are for atoms at rest. Vzz is the tensor's principal value of largest size. A coupling is the size of eQVzz/h, for the isotope's tabulated quadrupole moment Q (Stone, IAEA, INDC(NDS)-0833, 2021). A site's number counts its element's sites in the structure's order.", "Spin–orbit coupling is left out, which can move the gradients at and beside Np. In our tests it moved some heavy elements' by next to nothing, and Bi's in Bi₂Se₃ by over half.", "The gradients are those of the magnetic state, whose order, uneven filling of the orbitals or slight distortion can give a site a gradient or an asymmetry that the structure's symmetry forbids. Where it makes a site's atoms differ, the largest is given. An NQR line leaves out the hyperfine field of that order, which would split it.", "The remaining notes are on the crystal's structure and ground state.", "The ground state's moments on neptunium are the spins alone, without the orbital moments that spin–orbit coupling brings. The real moments on neptunium, and their order, may be quite different, or they may vanish.", "r²SCAN+U can choose the wrong magnetic order, or give one to a crystal that really has none."], "caution": "The crystal's structure or ground state is in some doubt; see the notes after the results.", "values": {"sites": {"Cs": {"Vzz_1e21_V_per_m2": -2.23, "asymmetry": 0.54, "isotope": "133Cs", "quadrupole_coupling_size_MHz": 0.185, "highest_NQR_line_MHz": 0.038}, "Ga": {"Vzz_1e21_V_per_m2": 0.39, "asymmetry": 0.52, "isotope": "69Ga", "quadrupole_coupling_size_MHz": 1.62, "highest_NQR_line_MHz": 0.846}, "Np": {"Vzz_1e21_V_per_m2": null}, "Br1": {"Vzz_1e21_V_per_m2": 9.26, "asymmetry": 0.04, "Vzz_axis": "towards a neighbouring Np", "isotope": "79Br", "quadrupole_coupling_size_MHz": 69.1, "highest_NQR_line_MHz": 34.6}, "Br2": {"Vzz_1e21_V_per_m2": 9.7, "asymmetry": 0.03, "Vzz_axis": "along its bonds to Ga and Np", "isotope": "79Br", "quadrupole_coupling_size_MHz": 72.4, "highest_NQR_line_MHz": 36.2}}}, "structure": {"cell": {"a": 14.379, "b": 8.144, "c": 8.478, "beta": 125.95}, "sites": [["Cs", "4i", 0.2542, 0, 0.7608], ["Ga", "2a", 0, 0, 0], ["Np", "2d", 0, 0.5, 0.5], ["Br", "4i", 0.2568, 0, 0.3312], ["Br", "8j", 0.0427, 0.2537, 0.7823]], "relaxed_in": "r²SCAN+U (U = 1 eV on Np)", "starting_structure": "a calculated one from the Alexandria database"}, "ground_state": {"method": "r²SCAN+U", "program": "dft", "energy_above_hull_meV_per_atom": 56, "magnetic_order": "ferromagnetic", "kind_of_order_is_decided_in_this_method": false}, "notes_on_the_results": {"notes": ["In 10²¹ V/m², Vzz comes out as −8.24 (asymmetry 0.44) at Np. That isn't given as a value, since the f shell may be partly filled, and this calculation can't be relied on for which of its orbitals are filled.", "By Löwdin's projections, Br1's p orbital along the axis of Vzz holds 1.71 electrons, and the two across it 1.84 each on average; Br2's p orbital along the axis of Vzz holds 1.71 electrons, and the two across it 1.84 each on average. These counts move charge from anions to cations, so they compare only between sites with like neighbours, and to about 0.03 electron. In our tests an imbalance of under 0.2 electron followed the gradient poorly.", "The remaining notes are on the crystal's structure and ground state.", "The crystal's relaxation moved far from the starting structure.", "The crystal's relaxation began in space group Immm with 10 atoms in the primitive cell, and didn't keep that symmetry.", "The magnetic order is undecided, since the lowest states are too close to rank with confidence. The spins lie 8.1 Å or more apart and hardly couple, so they would be paramagnetic at all but the lowest temperatures.", "The gap depends on the order: in r²SCAN+U and on the same k-points, another state, with opposed spins and no net moment, has a gap that is 0.12 eV wider.", "The electrons with a U may settle in several states, and this is the lowest that a search found in this cell. An order of f orbitals can distort a crystal far more here than it really does."]}, "run_times": {"this_property": ["r²SCAN+U single point with electric field gradients (10 atoms, 120 k-points, spin-polarised): 41 s on 16 vCPUs (Intel Xeon).", "r²SCAN+U single point (10 atoms, 120 k-points, spin-polarised): 45 s on 16 vCPUs (Intel Xeon).", "Together these used 23 vCPU-minutes."]}}